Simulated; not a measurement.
{"formula": "CaIrO3", "space_group": "Cmcm", "property": "barrier to an atom's migration", "of": {"atom": "Ca", "mechanism": "vacancy", "path": "the easiest"}, "method": {"name": "r²SCAN in a supercell, on paths from nudged elastic bands in the learned potential PET-OMat", "program": "The DFT code, with UPET 0.3.1 and ASE 3.30 for the paths", "known_error": "For vacancies in eight pure metals in our tests, plain r²SCAN missed measured barriers by 0.12 eV on average."}, "notes": ["The barrier is the least energy, above the lowest form of one isolated vacancy, at which the hops that were found join into an endless path. The energy to make the vacancy, its binding to other defects, and zero-point motion are left out.", "The supercell has 100 atoms and repeats every 9.3 Å, with the crystal's lattice held. The vacancy is neutral, since the crystal comes out as a metal. If the real one has a gap, its vacancy may be charged, and have another barrier.", "The potential's own figures and the size corrections come from structures that the learned potential PET-OMat relaxed and DFT didn't. The potential was trained on PBE.", "Each energy has its own size correction, for the strain between the defect and its periodic copies, which the potential finds in a cell of 300 atoms.", "The search follows a limited number of forms and hops, and can miss a lower path.", "Fixed settings of the search for hops, unless a run says otherwise: BFGS relaxes the defect's forms to 0.015 eV/Å or for 150 steps, whichever comes first. Each hop is first relaxed halfway along, in up to 5 of the roomiest ways past the atoms in between. Only hops that may bear on a barrier, and a few more, get a band, by one of those ways. Another way gets one only if its middle lies below that band's top, so a lower way can be missed. A band starts with 5 to 9 images between its ends, and has springs of 1 eV/Å² and the improved tangent. FIRE moves it to 0.3 eV/Å or for 25 steps, and then, with its top image climbing and looser limits for the others, to 0.04 eV/Å or for 80 steps. A band that passes a resting place is split there. A top image that hasn't settled is then moved on its own, by BFGS. A hop is given up if its ends relax to other places, if over 0.12 eV/Å is left on its top image, or if an atom jumps over 2.2 Å between images. In a larger cell BFGS relaxes each form and saddle to 0.01 eV/Å or for 110 steps, with a saddle kept from moving along its unstable mode, or along its band if none is found. It counts as lost there if its fastest atom's distance to one of its 4 nearest neighbours changes by over 0.3 Å. Any band still running 120 minutes into the search is stopped, and so is any relaxation at 180 minutes.", "Fixed settings of the denser bands in PET-OMat: up to 12 hops that still have no saddle, and may decide the easiest path or the barrier that was asked for, get such bands from two starts, and keep the lower. Those have 7 to 35 images between their ends, whatever number the run has set, and springs of 5 eV/Å². FIRE moves them whole for up to 250 steps, and only then do their top images climb, by BFGS. They are given up 220 minutes into the search, and in this potential the search's other two limits on time are 180 minutes longer than usual.", "Fixed settings of DFT's correction of a hop: it takes up to 10 quasi-Newton steps, which start from the potential's force constants and move no atom over 0.2 Å. They end once the next is predicted to change the energy by under 0.02 eV, or 0.06 after the last that is allowed, and that change is added. A saddle whose first forces reach 0.15 eV/Å (rms) is also tested by a step off it, if any step is left.", "The values leave out spin–orbit coupling.", "The remaining notes are on the crystal's structure and ground state.", "Without a U, r²SCAN can turn an insulating oxide or halide with moments into a metal.", "The magnetic orders were compared without spin–orbit coupling, which is strong on Ir, and can change which is lowest.", "r²SCAN can give a metal moments that are too large, or that the real one lacks, and can choose the wrong order."], "caution": "Some of these results are doubtful; see the notes after them.", "structure": {"cell": {"a": 3.17, "b": 9.778, "c": 7.288}, "sites": [["Ca", "4c", 0, 0.2483, 0.25], ["Ir", "4a", 0, 0, 0], ["O", "4c", 0, 0.9217, 0.25], ["O", "8f", 0, 0.3745, 0.5506]], "relaxed_in": "r²SCAN", "starting_structure": "a measured one from the Crystallography Open Database"}, "values": {"barrier_eV": 1.34, "path_crosses_the_crystal": "along a", "hops_calculated_in_DFT": [{"between": "two Ca sites", "length_Å": 3.17, "direction": "along a", "saddle_above_the_lowest_form_eV": 1.34}], "neighbours_of_the_moving_atom": {"at_the_limiting_saddle": "3 O at 2.13 Å, 4 more O at 2.92 Å and 6 Ir at 3.11 to 3.56 Å", "nearest_other_atom_there": "O at 3.50 Å", "nearest_O_there_had_they_not_moved": "1.56 to 1.97 Å", "nearest_O_when_it_is_on_its_lattice_site": "8 at 2.32 to 2.51 Å"}, "size_correction_in_the_barrier_eV": 0.0, "by_the_learned_potential_alone": {"barrier_eV": 1.45, "energies_along_the_limiting_hop_without_size_correction_eV": [0.01, 0.35, 1.08, 1.45, 1.06, 0.33, 0.01], "limiting_hop_bows_by_Å": 0.1}}, "ground_state": {"method": "r²SCAN", "program": "dft", "energy_above_hull_meV_per_atom": 0, "magnetic_order": "antiferromagnetic", "kind_of_order_is_decided_in_this_method": false}, "notes_on_the_results": {"notes": ["The supercell's net moment is 0.0 μB with the vacancy at rest, and 1.3 at the saddle. Each was started from one pattern of spins, and other states of the spins or orbitals, which weren't searched, could shift the barrier.", "On the potential's vacancy and saddle, r²SCAN found forces of 0.08 eV/Å (rms). Relaxing them in r²SCAN moved atoms by up to 0.04 Å. That took 1 step for the vacancy and 1 step for the saddle.", "Of 6 candidate hops, the potential has a finished band for 2. The search dropped 4 of the 6 beforehand, for lying over about 5 eV halfway or for sliding to another resting place. With no correction for the cell's size, it has the limiting hop's top at 1.45 eV. The lowest hop that this calculation left to the potential is one of 3.97 Å along ⟨101⟩, with its top at 3.43 eV.", "By the potential alone, on structures that it relaxed and with its size corrections, joining hops into one network in the ac plane takes 2.0 eV more than its own easiest path.", "No barrier is given for all three directions, since the search in the learned potential found no path in all three directions among the hops of up to 6.3 Å that it screened. It dropped 4 of those, for lying over about 5 eV halfway or for sliding to another resting place. Longer hops weren't tried.", "To the potential this lattice is squeezed, with a mean pressure of 5.3 GPa, which can shift its own values. PET-OMat takes no spins as input, and learned mostly from parallel ones.", "In the supercell the potential has 1.45 eV for the saddle that limits its own easiest path, and on the same structures, with no atom moved, a second potential, MACE-MPA-0, has 1.08 eV.", "The remaining notes are on the crystal's structure and ground state.", "Learned potentials relaxed some other structures of this formula and put them higher, and DFT didn't calculate them, so one may still be lower.", "The magnetic order is undecided, since the lowest states are too close to rank with confidence.", "Spin–orbit coupling takes the ground state's density of states at the Fermi level from 0.24 to 0.34 per eV per atom."]}, "run_times": {"this_property": ["The learned potential PET-OMat, relaxations and nudged elastic bands for a vacancy's hops, then single points of the smaller cell in MACE-MPA-0 (99 atoms, at least 2 paths, minima and saddles relaxed again with 299 atoms): 3.5 min on 16 vCPUs (AMD EPYC).", "The learned potential PET-OMat, finite-difference Hessian to precondition DFT's steps, 2 runs (99 atoms): 83 to 85 s each on 4 vCPUs (AMD EPYC).", "r²SCAN single point, 2 runs (99 atoms, 48 k-points, spin-polarised): 4.0 to 4.4 min each on 16 vCPUs (AMD EPYC).", "r²SCAN single point, 2 runs (99 atoms, 48 k-points, spin-polarised): 3.0 to 3.1 min each on 16 vCPUs (AMD EPYC).", "Together these used 5.0 vCPU-hours."]}}